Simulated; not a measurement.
{"formula": "VCoIrAl", "space_group": "F-43m", "property": "Bader charges", "method": {"name": "r²SCAN, with Bader's analysis of the density", "program": "our DFT code", "known_error": "In our tests on over 100 crystals, our DFT code's and VASP's mean charges of an element differed by 0.01 e in the median, and by about 0.3 e at most, in perchlorates, where our DFT code's match a calculation with all the electrons."}, "notes": ["A Bader charge is not an oxidation state: in a salt it's usually smaller, and in an alloy it also counts how the atoms share the space.", "Our own script averages the atoms' charges, and gives any maximum of the density on a bond between two like atoms of a non-metal or metalloid to those atoms.", "Electrons between the atoms, as in an electride, count as an atom's unless the density has a maximum there.", "The values leave out spin–orbit coupling.", "The remaining notes are on the crystal's structure and ground state.", "r²SCAN can give a metal moments that are too large, or that the real one lacks, and can choose the wrong order."], "values": {"mean_charges_e": {"V": 1.22, "Co": -0.46, "Ir": -2.83, "Al": 2.07}, "mean_basin_volumes_Å3": {"V": 9.1, "Co": 13.2, "Ir": 24.5, "Al": 5.0}}, "structure": {"cell": {"a": 5.916}, "sites": [["V", "4a", 0, 0, 0], ["Co", "4c", 0.25, 0.25, 0.25], ["Ir", "4d", 0.75, 0.75, 0.75], ["Al", "4b", 0.5, 0.5, 0.5]], "relaxed_in": "r²SCAN", "starting_structure": "a calculated one from the Open Quantum Materials Database"}, "ground_state": {"method": "r²SCAN", "program": "our DFT code", "energy_above_hull_meV_per_atom": 0, "magnetic_order": "ferromagnetic"}, "run_times": {"this_property": ["Our DFT code, r²SCAN single point with Bader charges (4 atoms, 16×16×16 k-mesh, spin-polarised): 59 s on 4 vCPUs (AMD EPYC)."]}}